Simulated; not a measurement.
{"material": "amorphous Si₉₀Sr₁₀ oxynitride with 35% N", "family": "silicate, aluminate and oxynitride glasses", "design": {"Al": 0, "Mg": 0, "Sr": 10, "La": 0, "Y": 0, "Sc": 0, "Ta": 0, "Ti": 0, "nitrogen": 35}, "nominal_atomic_percent": {"Si": 34.39, "Sr": 3.82, "O": 40.16, "N": 21.63}, "method": "A learned potential (a NEP fitted to r²SCAN) cooled 16 melts of about 398 atoms from 4205 K at 7 K/ps in LAMMPS. Anions were kept from pairing in the melts, and any percentage of N in the name is of the anions. The densities and neighbours are the potential's, at 300 K, over the 16 that stayed amorphous. The mean coordination counts the anions around a cation, which lie within 2.1 Å of Si and 3.3 Å of Sr, or 0.1 Å more for nitrogen. The neighbours are counted in the same way. The rest are means over small cells, which the potential quenched faster. r²SCAN in the DFT code relaxed the atoms without spin, in a cell whose volume the potential had set, and HSE06 was run on the result. A gap lies between a cell's highest filled and lowest empty levels at Γ, so tail and defect states count. The formation energy is from the elements' crystals and O₂ and N₂ molecules, with no correction. The quench is many orders of magnitude faster than any real melt's, and the glass has no hydrogen or pores, so a deposited film may be denser or lighter. This composition may crystallise, unmix or lose nitrogen when it is really melted.", "check_against_measurements": {"summary": "This method's density was compared with 56 measurements on bulk silicate, aluminate and oxynitride glasses, of which 23 were new after the potential's last refit. It was 4% low on average and 11% low at worst, in the only glass with Ta, and a change between two glasses was off by 3.7% (root mean square). Only one glass had Ti, and every one with nitrogen also had Mg, Sr, Sc, Y or La. The number density is the same quantity over the known mean mass, so it has the same errors. No deposited film was compared, and nor was any gap, formation energy or coordination number.", "properties": {"density": {"bar": "met", "least_change_taken_as_resolved": "8%"}, "number density": {"bar": "met", "least_change_taken_as_resolved": "8%"}}}, "density_g_per_cm3": {"mean": 2.822, "standard_error": 0.017}, "atoms_per_nm3": {"mean": 75.666, "standard_error": 0.456}, "mean_coordination": {"mean": 4.301, "standard_error": 0.011}, "formation_energy_ev_per_atom": {"mean": -2.2, "standard_error": 0.009}, "r2scan_gap_ev": {"mean": 3.542, "standard_error": 0.096}, "hse06_gap_ev": {"mean": 4.471, "standard_error": 0.098}, "each_glass_density_g_per_cm3": [2.861, 2.81, 2.804, 2.898, 2.897, 2.917, 2.842, 2.899, 2.726, 2.8, 2.85, 2.81, 2.674, 2.743, 2.767, 2.854], "neighbours": {"Si": {"O": {"number": 2.273, "distance_angstrom": 1.644}, "N": {"number": 1.735, "distance_angstrom": 1.732}}, "Sr": {"O": {"number": 4.737, "distance_angstrom": 2.743}, "N": {"number": 2.206, "distance_angstrom": 2.81}}}, "small_cells": {"asked": 6, "relaxed": 6, "with_hse06": 6, "whose_relaxation_ended_early": 0, "with_crystalline_order": 0}, "run_times": ["a learned potential's quench at 7 K/ps in LAMMPS, 4 melts to a run, 4 runs (398 atoms): 3,651 to 5,310 s each on 4 vCPUs (AMD EPYC, Intel Xeon).", "a learned potential's quench of 6 small cells in LAMMPS (81 atoms): 297 s on 4 vCPUs (AMD EPYC).", "r²SCAN relaxation, 6 runs (76 to 81 atoms): 36 to 63 s each on 16 vCPUs (AMD EPYC, Intel Xeon).", "r²SCAN single point, 6 runs (76 to 81 atoms): 7 to 24 s each on 16 vCPUs (AMD EPYC, Intel Xeon).", "HSE06 single point, 6 runs (76 to 81 atoms): 16 to 29 s each on 16 vCPUs (AMD EPYC, Intel Xeon)."]}